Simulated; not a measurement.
{"formula": "BaCr4S7", "space_group": "P2_1/c", "property": "relaxed structure and formation energy", "method": {"name": "r²SCAN", "program": "dft", "known_error": "On compounds other than oxides and halides in our tests, it missed measured formation enthalpies by 0.06 eV per atom and volumes by 1.6% on average. Its competing phases and elements may have used any of our builds. Put on one zero, their energies agreed within 0.13 meV per atom in nine of ten, but about one magnetic run in fifty ended in another state."}, "notes": ["A learned potential took the relaxation's first steps, and DFT finished it. No distortion of lower symmetry was looked for, except any that an order of spins or orbitals brings, so the crystal may be unstable against one.", "The hull is built from a list of measured and predicted phases of these elements, in the same method. Most of those were relaxed by a learned potential and then loosely by DFT, which in a few left the potential's cell as it was.", "In our tests the cohesive energies of 22 transition metals missed by 0.4 eV per atom on average, and a compound carries its elements' errors in proportion.", "A label such as Cr1 counts that element's sites, in the structure's order.", "The formation energy is relative to bcc Ba, antiferromagnetic bcc Cr and orthorhombic S₈.", "Our list of phases has no other structure of this formula, so none was compared.", "Its gap is called direct or indirect in the zone of the magnetic cell, which is twice as large as the crystal's primitive cell and folds its bands.", "r²SCAN can choose the wrong magnetic order, or give one to a crystal that really has none."], "caution": "Some of these results are doubtful; see the notes after them.", "values": {"formation_energy_eV_per_atom": -1.302, "energy_above_hull_meV_per_atom": 8, "cohesive_energy_eV_per_atom": 4.36, "band_gap_eV": 0.98, "gap_is_direct": true, "least_direct_gap_eV": 0.98, "density_g_per_cm3": 4.1, "volume_Å3_per_atom": 19.24, "magnetic_order": "antiferromagnetic", "kind_of_order_is_decided_in_this_method": true, "net_moment_μB_per_formula_unit": 0.0, "dimensions_of_bonding": 3, "is_polar": false, "nearest_neighbours_Å": {"Cr–S": 2.34, "Ba–S": 3.12}, "neighbours": {"Ba": "11 S at 3.12 to 3.70 Å", "Cr1 and Cr4": "6 S at 2.34 to 2.46 Å [CrS₆ octahedron, angles 84 to 98°]", "Cr2": "6 S at 2.34 to 2.45 Å and 3 Cr (1 at 2.91 and 2 at 2.97 Å) [CrS₆ octahedron, angles 80 to 100°]", "Cr3": "6 S at 2.36 to 2.50 Å and 1 Cr at 2.91 Å [CrS₆ octahedron, angles 81 to 102°]", "S1": "3 Cr (1 at 2.34 and 2 at 2.36 Å) and 1 Ba at 3.12 Å", "S2 and S6": "4 Cr at 2.40 to 2.50 Å and 1 Ba at 3.31 to 3.39 Å", "S3 and S7": "3 Cr at 2.41 to 2.45 Å and 3 Ba at 3.39 to 3.70 Å", "S4": "4 Cr at 2.36 to 2.44 Å", "S5": "3 Cr (1 at 2.34, 1 at 2.36 and 1 at 2.40 Å) and 2 Ba at 3.37 and 3.42 Å"}, "lowest_mixture_of_other_formulas": [{"formula": "BaCr10S16", "space_group": "P-1", "share_of_atoms": 0.562, "formation_energy_eV_per_atom": -1.179, "structure_is_from": "the Materials Project"}, {"formula": "BaCr2S4", "space_group": "Pmmn", "share_of_atoms": 0.438, "formation_energy_eV_per_atom": -1.477, "structure_is_by_analogy": true}], "energy_above_that_mixture_meV_per_atom": 8}, "structure": {"cell": {"a": 6.79, "b": 22.885, "c": 5.943, "beta": 89.97}, "sites": [["Ba", "4e", 0.1281, 0.1721, 0.1068], ["Cr", "4e", 0.1279, 0.5005, 0.2317], ["Cr", "4e", 0.3688, 0.7494, 0.1184], ["Cr", "4e", 0.3706, 0.6274, 0.7412], ["Cr", "4e", 0.3751, 0.0076, 0.2558], ["S", "4e", 0.1196, 0.062, 0.4168], ["S", "4e", 0.1279, 0.5555, 0.5866], ["S", "4e", 0.1365, 0.7005, 0.865], ["S", "4e", 0.3725, 0.5605, 0.0606], ["S", "4e", 0.3684, 0.6695, 0.3787], ["S", "4e", 0.3792, 0.0596, 0.9047], ["S", "4e", 0.3987, 0.2009, 0.6353]], "relaxed_in": "r²SCAN", "before_relaxation": {"source": "a calculated one from the Materials Project", "space_group": "P2_1/c", "cell": {"a": 6.824, "b": 22.942, "c": 6.013, "beta": 90.04}, "sites": [["Ba", "4e", 0.1271, 0.1727, 0.1096], ["Cr", "4e", 0.1246, 0.5011, 0.2357], ["Cr", "4e", 0.3712, 0.7464, 0.1164], ["Cr", "4e", 0.3716, 0.6255, 0.7445], ["Cr", "4e", 0.3758, 0.0074, 0.254], ["S", "4e", 0.1222, 0.0599, 0.4194], ["S", "4e", 0.1278, 0.5559, 0.5855], ["S", "4e", 0.1405, 0.7006, 0.8632], ["S", "4e", 0.3721, 0.5595, 0.0635], ["S", "4e", 0.3724, 0.6697, 0.3854], ["S", "4e", 0.377, 0.0589, 0.9053], ["S", "4e", 0.3991, 0.2007, 0.6358]]}}, "notes_on_the_results": {"notes": ["Through its 11 S, Ba shares faces with 2 Ba and 6 Cr, edges with 2 Ba and 3 Cr, and corners with 2 Ba and 11 Cr. Through its 6 S, each Cr shares faces with 0 to 4 Ba and 0 to 3 Cr, edges with 0 to 2 Ba and 1 to 6 Cr, and corners with 1 to 4 Ba and 1 to 7 Cr (Cr–S–Cr 129 to 154°).", "The relaxed crystal is itself among the listed phases, one from the Materials Project, and the Materials Project or the COD lists a sample in its space group.", "Without a U, the gap in r²SCAN of a compound with moments on an open d shell can be several times too narrow."]}, "run_times": {"relaxation_and_ground_state": ["The learned potential PET-OMat, first guess at the structure, which DFT may not use (48 atoms): 9 s on 4 vCPUs (Intel Xeon).", "r²SCAN single point, 80 runs: from 18 s (48 atoms, 24 k-points, light settings) to 5.1 min (96 atoms, 24 k-points, spin-polarised) on 16 vCPUs (AMD EPYC), summing to 66 min.", "r²SCAN relaxation, 7 runs (spin-polarised): from 38 s (48 atoms, 24 k-points, 2 steps) to 2.5 min (96 atoms, 9 k-points, 6 steps) on 16 vCPUs (AMD EPYC), summing to 9.6 min.", "r²SCAN single point with band energies, 2 runs (96 atoms, 24 k-points, spin-polarised): 2.4 min (bands at 12 k-points) and 4.0 min (bands at 28 k-points) on 16 vCPUs (AMD EPYC).", "Together these used 22 vCPU-hours."]}}